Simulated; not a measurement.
{"formula": "Ca6N3Se", "space_group": "P2_1/m", "property": "band gap", "method": {"name": "HSE06, without phonons or spin–orbit coupling", "program": "dft", "known_error": "We have no test on such magnets, and in our tests on 44 magnetic insulators of 3d metals HSE06 missed the measured gap by 0.7 eV on average."}, "notes": ["HSE06's band edges were sought on its k-mesh, at points where the ground state's bands lie at or near their edges, and where its own levels pointed to a narrower gap. So a place that symmetry doesn't fix is usually taken from those bands, and is only rough.", "Coordinates of k are in the reciprocal axes of the conventional cell.", "The remaining notes are on the crystal's structure and ground state.", "r²SCAN can choose the wrong magnetic order, or give one to a crystal that really has none."], "structure": {"cell": {"a": 9.907, "b": 3.671, "c": 11.342, "beta": 102.24}, "sites": [["Ca", "2e", 0.0086, 0.25, 0.1163], ["Ca", "2e", 0.1845, 0.25, 0.7557], ["Ca", "2e", 0.2982, 0.25, 0.3074], ["Ca", "2e", 0.423, 0.25, 0.5862], ["Ca", "2e", 0.6875, 0.25, 0.9753], ["Ca", "2e", 0.9, 0.25, 0.5548], ["N", "2e", 0.1528, 0.25, 0.9555], ["N", "2e", 0.6526, 0.25, 0.555], ["N", "2e", 0.9645, 0.25, 0.3455], ["Se", "2e", 0.5444, 0.25, 0.1925]], "relaxed_in": "r²SCAN", "starting_structure": "a calculated one from the Alexandria database"}, "values": {"band_gap_eV": 1.17, "gap_type": "indirect", "valence_top_at": "near k = (0.02, 0.22, −0.47)", "conduction_bottom_at": "Γ", "least_direct_gap_eV": 1.41, "least_direct_gap_at": "zone-boundary point k = (0, 0, 0.5)"}, "ground_state": {"method": "r²SCAN", "program": "dft", "energy_above_hull_meV_per_atom": 91, "band_gap_eV": 0.94, "magnetic_order": "antiferromagnetic"}, "notes_on_the_results": {"notes": ["The remaining notes are on the crystal's structure and ground state.", "Each spin is spread over several atoms or lies between them. The spin density's absolute value adds up to 0.96 μB per formula unit, and the moments within atomic spheres, without their signs, to 0.21. The state that counts as parallel spins has a net moment of 1.00 μB per formula unit."]}, "run_times": {"this_property": ["HSE06 single point with band energies (20 atoms, 24 k-points, bands at 8 k-points, spin-polarised): 5.9 min on 16 vCPUs (Intel Xeon)."]}}